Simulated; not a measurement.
{"film": "amorphous In–Ga oxide (In:Ga = 3:1)", "defect": "an oxygen vacancy", "method": "Plane-wave PAW DFT in VASP 6.6.1, with the potentials In_d, Ga_d_GW, Zn, O and H, at 450 eV, in a periodic amorphous cell of about 72 metal atoms, made self-consistent at the one k-point (¼, ¼, ¼). Each run begins with a rough one in PBEsol, which in a charged cell gives a BRMIX warning, as it starts from neutral atoms. Every run is a single point at a structure that r²SCAN relaxed in our DFT code, in a cell that a learned potential had quenched. A defect's structure is a minimum from a search about one site. It needn't be the lowest there, nor its charge the stable one. The cell has one defect for about 100 O, and a uniform background cancels any charge. Its O are matched to the perfect film's by the least movement, which also names any vacant site, and a distance from the defect is from the nearest of that site and its H. r²SCAN and LAK are meta-GGAs, and HSE06 is a screened hybrid. A shift is a core electron's binding energy, as XPS sees it, less its element's mean in the perfect cell. An initial-state shift has no hole, and is that of the depth of r²SCAN's 1s level, for the metals too. A shift with the hole comes from the cost in total energy of taking an electron from one atom's O 1s, In 3d, Ga 2p or Zn 2p shell and out of the cell, while the valence electrons relax, without spin, and the atoms and the other core electrons are held. That cost less the 1s level's depth is set against its mean over eight O, or two atoms of that metal, drawn at random from the perfect cell, and the difference is added to the initial-state shift. A defect's cell is aligned with the perfect one on the levels of the half of the atoms that lie furthest from the defect. The atoms described are any hydroxyl's O, the nearest metal to any H on metal and, where electrons are trapped, the nearby metal or pair of metals whose spheres gain most s electrons in r²SCAN. Beside an H, those must also match the metals that hold the electrons in our DFT code. If that leaves no O or no metal, the most changed one is added, which is that within 4 Å whose 1s level the defect moves most, up or down. In, Ga and Zn count as bonded to O within 2.65, 2.35 and 2.5 Å, and to H within 2.45, 2.2 and 2.25, and H to O within 1.3.", "film's_making": "The film is modelled by 8 cubic, periodic and stoichiometric cells of 180 atoms, with no surface and no hydrogen of their own. A learned potential cooled each from a melt, at 10 K/ps from 1,900 to 700 K, at no pressure. r²SCAN relaxed the cells to zero pressure, though a cube keeps a shear stress of about 1 GPa, and aged them: it put a vacancy (neutral, and +2) or a proton at each O, or a hydride beside each metal atom, relaxed, undid that and relaxed again, and kept any form that was over 0.04 eV lower with no O–O or metal–metal bond. A wider search can still find lower ones. A sputtered or ALD film isn't made so, and its structure may differ.", "known_errors": "An initial-state shift can have the wrong sign beside a defect: in our first 450 or so defects, r²SCAN's hole added 0.4 to 1.0 eV at a hydroxyl, and took 0.3 to 1.0 eV from a metal with trapped electrons, 0.2 ± 0.1 from a hydride's metal and 0.1 ± 0.2 from an O beside a vacancy. Beside a charged defect that was alone, with no free carriers, the shifts would be roughly 0.2 eV higher for each positive charge and lower for each negative one, which can be 100% of them, and that isn't added. The few drawn atoms leave the zero of the shifts with a hole unsure by about 0.04 eV, or 8% of a shift of 0.5 eV. In five defects' cells, a cutoff of 600 eV or four k-points moved r²SCAN's shifts by at most 0.01 eV, or 2% of their mean size. Between gases, such shifts were within about 5% of those of PySCF with all electrons, though each metal had only two or three gases. No larger cell was tried, and no second code has repeated a film.", "lab_check": "Against hydroxyls' measured O 1s shifts in eight crystalline hydroxides and oxyhydroxides, r²SCAN's were 14% (0.16 eV) off on average, mostly too small, which passes our bar of 25%. LAK's and HSE06's were 12% off. In amorphous InGaZnO₄, ZnGa₂O₄ and ZnAl₂O₄, seven separations of O 1s from a metal's line, less the same in that metal's own oxide, were 92% (0.23 eV) off in r²SCAN, which misses that bar, though the sources themselves scatter by 0.1 to 0.3 eV. The shifts of metal–metal bonds in GaSe and InSe had the right sign and were 33% too small, but are too few for a test. No shift at a vacancy or a hydride was checked.", "series": "XPS shifts: oxygen vacancies in amorphous In–Ga oxide (In:Ga = 3:1)", "cell": {"name": "cell 7, site 162", "atoms_with_no_defect": "In54 Ga18 O108", "side_Å": 13.26, "film's_density_g/cm³": 6.51}, "charge": "0", "metals_about_the_vacant_site_in_the_perfect_film": "In3Ga", "atoms_within_4_Å_of_the_defect_or_described_below,_by_their_numbers_in_this_cell,_xyz_in_Å": "the vacant site: 0.00 0.00 0.00; In 25: -0.60 -1.21 0.61; In 26: 0.37 1.63 1.67; Ga 58: 0.43 -0.12 -2.50; In 48: 2.41 -0.88 0.05; O 108: 1.30 -1.52 -1.67; O 77: 0.19 2.59 -0.30; In 24: -1.83 1.96 -0.64; O 130: -1.20 0.93 -2.35; O 123: 1.30 -2.08 1.40; O 139: 2.27 0.58 1.64; O 147: -0.11 -0.15 2.91; O 178: -1.92 -1.66 -1.64; O 83: -1.80 1.98 1.50; O 170: -2.62 -1.39 1.45; O 164: 1.54 1.34 -2.64; O 103: -0.99 -3.41 0.21; O 112: -3.63 0.74 -0.07; Ga 64: 1.31 3.12 -1.69; In 16: 1.77 -1.14 3.30; In 11: -3.26 0.60 2.14", "about_this_form": ["In r²SCAN this form's highest filled level lies over the conduction edge or within 0.3 eV of it, so in a larger cell the band may take its electrons.", "The film doesn't go back once this defect is undone, so its changes include a lasting rearrangement."], "atoms": [{"line": "O 1s of atom 108", "is": "the most changed O within 4 Å", "neighbours_(and_how_many_O_each_metal_has)": "Ga at 1.85 Å (4 O), In at 2.14 Å (5 O), In at 2.18 Å (5 O)", "from_the_defect_Å": 2.61, "in_the_perfect_film": "Ga at 1.90 Å (6 O), In at 2.11 Å (5 O), In at 2.18 Å (6 O)", "moved_from_there_Å": 0.2, "initial-state_shift_in_r²SCAN_eV": 0.36, "of_which_the_change_from_the_perfect_film_eV": 0.66, "shift_with_the_hole_eV": {"r²SCAN": 0.1, "LAK": 0.07, "HSE06": 0.06}}, {"line": "In 3d of atom 25", "is": "a metal with a share of the trapped electrons", "neighbours": "O at 2.19, 2.24, 2.27, 2.58 and 2.64 Å; nearest metal In at 3.08 Å", "from_the_defect_Å": 1.48, "in_the_perfect_film": "O at 2.09, 2.14, 2.14, 2.21, 2.24 and 2.33 Å; nearest metal In at 3.02 Å", "moved_from_there_Å": 0.8, "s_electrons_gained_in_r²SCAN": 0.19, "initial-state_shift_in_r²SCAN_eV": 0.41, "of_which_the_change_from_the_perfect_film_eV": 0.54, "shift_with_the_hole_eV": {"r²SCAN": -0.6, "LAK": -0.57, "HSE06": -0.74}}], "other_atoms_within_4_Å": {"columns": "the atom (and its neighbours), its distance from the defect in Å, its initial-state shift in r²SCAN, and the change in that from the perfect film, in eV", "rows": ["In 26 (5 O, was 6 O) 2.37 0.15 0.16", "Ga 58 (4 O, was 6 O) 2.54 0.22 0.19", "In 48 (5 O, was 6 O) 2.57 0.02 0.23", "O 77 (In2Ga, was In3Ga) 2.62 -0.20 -0.10", "In 24 (5 O) 2.76 0.28 -0.04", "O 130 (In3Ga) 2.80 0.65 0.19", "O 123 (In4, was In3) 2.83 -0.18 0.38", "O 139 (In4) 2.86 -0.02 0.29", "O 147 (In4) 2.91 -0.06 -0.34", "O 178 (In4, was In3Ga) 3.02 -0.14 -0.55", "O 83 (In4) 3.07 0.02 -0.04", "O 170 (In4) 3.30 0.20 -0.16", "O 164 (InGa2) 3.34 -0.07 0.08", "O 103 (In4) 3.56 0.12 -0.12", "O 112 (In4) 3.71 0.03 -0.09", "Ga 64 (5 O, was 4 O) 3.78 -0.28 0.13", "In 16 (6 O) 3.91 0.17 0.03", "In 11 (6 O) 3.94 0.10 -0.10"]}, "initial-state_shifts_in_r²SCAN_of_the_cell's_107_O": {"mean_change_from_the_perfect_film_of_the_12_within_4_Å_eV": 0.02, "greatest_eV": {"here": 0.92, "at_the_same_sites_in_the_perfect_film": 0.93}, "number_over_+0.8_eV": {"here": 1, "at_the_same_sites_in_the_perfect_film": 2}}, "mean_seconds_for_one_hole_on_16_vCPUs,_with_the_last_two_starting_from_r²SCAN's_orbitals": {"the start in PBEsol": 310, "r²SCAN": 476, "LAK": 734, "HSE06": 2856}, "run_times": ["r²SCAN ground state, with core levels and field gradients, in VASP, 2 runs (179 to 180 atoms): 654 to 897 s each on 16 vCPUs (AMD EPYC, Intel Xeon).", "single points with a core hole in r²SCAN, then LAK, then HSE06, in VASP, 2 runs (179 atoms): 3,777 to 4,980 s each on 16 vCPUs (AMD EPYC, Intel Xeon).", "LAK ground state, with core levels and field gradients, in VASP (179 atoms): 577 s on 16 vCPUs (AMD EPYC).", "HSE06 ground state, with core levels and field gradients, in VASP (179 atoms): 2,310 s on 16 vCPUs (Intel Xeon)."]}